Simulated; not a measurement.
{"formula": "SrLaAlS4", "space_group": "P2_1/m", "property": "Seebeck coefficient against doping and temperature", "of": {"carriers": "electrons"}, "method": {"name": "Boltzmann equation at a constant relaxation time, on r²SCAN's bands with spin–orbit coupling", "program": "The DFT code and BoltzTraP2 26.3.1", "known_error": "In our only tests with gaps over 1 eV in r²SCAN, on three oxides and TiCoSb, whose gaps reach 2.2 eV, it fell short of all 14 measured coefficients, typically by a third."}, "notes": ["BoltzTraP2 interpolated the bands from 417 k-points that symmetry leaves distinct, and misses further points near the edges by about 1 meV.", "Each mass is that of one parabolic band with as many electrons and the same conductivity or Seebeck coefficient.", "The values without an axis are for grains of all orientations side by side. In so low a symmetry the axes are the conductivity's principal ones, which are found anew at each doping and temperature.", "While one sign of carrier conducts, the coefficient depends on how the relaxation time changes with energy, and not on its length. The second set of values has scattering in proportion to the density of states, which in doped crystals missed measurements by more, nearly always falling short, and sometimes had the wrong sign.", "The highest power factor is sought among the dopings of 10¹⁷ to 10²¹ per cm³ that give the coefficient the carriers' own sign, and leave the Fermi level within 0.5 eV of the gap.", "Doping only moves the Fermi level in the static crystal's bands, which is crude at 10²¹ per cm³. Phonon drag and polarons are left out, and whether the crystal can be so doped or so heated isn't calculated.", "The remaining notes are on the crystal's structure and ground state.", "The gap in r²SCAN is typically 20 to 30% too narrow, by our tests."], "values": {"net_doping_per_cm3": [1e+18, 1e+19, 1e+20, 1e+21], "seebeck_coefficient_microvolt_per_K": {"300 K": [-442, -248, -89, -20], "600 K": [-531, -335, -153, -38], "900 K": [-584, -386, -197, -52]}, "seebeck_coefficient_with_scattering_by_density_of_states_microvolt_per_K": {"300 K": [-392, -203, -59, -2], "600 K": [-481, -286, -110, -3], "900 K": [-531, -334, -148, -7]}, "seebeck_coefficient_by_axis_microvolt_per_K": {"best conducting": {"300 K": [-441, -248, -89, -20], "600 K": [-531, -335, -153, -39], "900 K": [-584, -387, -198, -54]}, "second": {"300 K": [-439, -246, -86, -20], "600 K": [-527, -331, -149, -38], "900 K": [-579, -382, -192, -52]}, "third": {"300 K": [-445, -251, -92, -19], "600 K": [-536, -339, -157, -36], "900 K": [-589, -391, -202, -50]}}, "conductivity_over_relaxation_time_1e18_per_ohm_m_s": {"300 K": [0.042, 0.42, 4.0, 30], "600 K": [0.04, 0.4, 3.9, 29], "900 K": [0.038, 0.38, 3.7, 27]}, "conductivity_over_relaxation_time_by_axis_1e18_per_ohm_m_s": {"best conducting": {"300 K": [0.053, 0.53, 5.1, 39], "600 K": [0.051, 0.51, 5.0, 38], "900 K": [0.049, 0.49, 4.7, 35]}, "second": {"300 K": [0.04, 0.4, 3.7, 27], "600 K": [0.037, 0.37, 3.5, 26], "900 K": [0.035, 0.35, 3.3, 24]}, "third": {"300 K": [0.033, 0.33, 3.3, 25], "600 K": [0.033, 0.33, 3.2, 24], "900 K": [0.032, 0.32, 3.1, 23]}}, "fermi_level_above_the_conduction_band_bottom_eV": {"300 K": [-0.07, 0.0, 0.11, 0.47], "600 K": [-0.19, -0.07, 0.09, 0.46], "900 K": [-0.34, -0.16, 0.05, 0.44]}, "conductivity_mass_in_electron_masses": {"300 K": [0.67, 0.67, 0.7, 0.93], "600 K": [0.7, 0.7, 0.72, 0.96], "900 K": [0.73, 0.73, 0.76, 1.0]}, "seebeck_mass_in_electron_masses": {"300 K": [0.67, 0.67, 0.67, 0.67], "600 K": [0.67, 0.67, 0.68, 0.63], "900 K": [0.67, 0.67, 0.67, 0.59]}, "highest_power_factor_over_relaxation_time_1e10_W_per_m_K2_s": {"300 K": 3.4, "600 K": 9.2, "900 K": 16}, "doping_at_that_power_factor_per_cm3": {"300 K": 4e+19, "600 K": 1e+20, "900 K": 2e+20}, "seebeck_coefficient_at_that_power_factor_microvolt_per_K": {"300 K": -136, "600 K": -140, "900 K": -150}, "gap_of_these_bands_eV": 2.16}, "structure": {"cell": {"a": 6.668, "b": 6.667, "c": 8.18, "beta": 107.58}, "sites": [["Sr", "2e", 0.2366, 0.25, 0.434], ["La", "2e", 0.2776, 0.25, 0.9466], ["Al", "2e", 0.7327, 0.25, 0.8066], ["S", "2e", 0.9214, 0.25, 0.0832], ["S", "2e", 0.9314, 0.25, 0.6327], ["S", "4f", 0.4969, 0.0035, 0.246]], "relaxed_in": "r²SCAN", "starting_structure": "a calculated one from the Alexandria database"}, "ground_state": {"method": "r²SCAN", "program": "dft", "energy_above_hull_meV_per_atom": 28, "magnetic_order": "none"}, "notes_on_the_results": {"notes": ["The bands have a gap of 2.16 eV, against a gap of 2.16 eV without spin–orbit coupling. r²SCAN puts empty f bands too low and filled ones too high, so these results would be unreliable if the narrow f bands of La lay near a band edge, which this calculation doesn't tell.", "Within 0.3 eV of their bottom, the conduction bands have minima at the zone-boundary point k = (0.5, 0, 0) (one valley). Here k is in the reciprocal axes of the conventional cell. Valleys with a barrier of under 15 meV between them count as one."]}, "run_times": {"this_property": ["r²SCAN+SOC single point with band energies, 3 runs (14 atoms, 24 k-points): from 13 s (bands at 39 k-points) to 62 s (bands at 258 k-points) on 16 vCPUs (AMD EPYC), summing to 2.1 min.", "BoltzTraP2, band interpolation and Boltzmann transport (14 atoms, 14 bands, 417 irreducible k-points): 5 s on 4 vCPUs (AMD EPYC).", "BoltzTraP2, band interpolation and search for valleys (14 atoms, 14 bands, 417 irreducible k-points): 3 s on 4 vCPUs (AMD EPYC).", "Together these used 34 vCPU-minutes."]}}